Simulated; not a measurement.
{"formula": "MgGaBr3", "space_group": "Pnma", "property": "refractive index and optical absorption", "method": {"name": "r²SCAN+rVV10 by independent particles, moved to HSE06's gap, without excitons, local fields, phonons or spin–orbit coupling", "program": "dft", "known_error": "In our tests on 54 crystals with direct gaps over 1.2 eV, it missed the refractive index measured below the gap by 3% on average, while Abbe numbers were about a quarter too high, and absorption near the edge was often only half the measured."}, "notes": ["Local fields would lower the index and the absorption most for light polarised perpendicular to its chains.", "The onsets share the error of HSE06's gap. In our tests on 31 oxides and halides of Zn, Cd, Ga, In, Ge, Sn or Sb, HSE06's gap was nearly always narrower than the measured one, by 0.55 eV on average.", "Coordinates of k are in the reciprocal axes of the conventional cell.", "The remaining notes are on the crystal's structure and ground state.", "The gap of a halide in r²SCAN+rVV10 is typically 25 to 35% too narrow, by our tests."], "structure": {"cell": {"a": 9.46, "b": 3.89, "c": 14.829}, "sites": [["Mg", "4c", 0.162, 0.25, 0.0528], ["Ga", "4c", 0.0071, 0.25, 0.6715], ["Br", "4c", 0.0197, 0.25, 0.8955], ["Br", "4c", 0.1707, 0.25, 0.4948], ["Br", "4c", 0.279, 0.25, 0.2126]], "relaxed_in": "r²SCAN+rVV10", "starting_structure": "a calculated one from the Alexandria database"}, "values": {"refractive_index_at_long_wavelengths": 2.06, "electronic_permittivity": 4.25, "refractive_index_at_589_nm": 2.14, "refractive_index_at_589_nm_by_polarisation": {"along a": 2.16, "along b": 2.14, "along c": 2.12}, "birefringence_at_long_wavelengths": 0.033, "birefringence_at_589_nm": 0.041, "abbe_number": 18, "onset_of_direct_absorption_at_1_per_μm_eV": 3.91, "onset_above_band_gap_eV": 0.61, "onset_of_direct_absorption_at_10_per_μm_eV": 4.22, "direct_absorption_at_589_nm_per_μm": 0, "efficiency_of_an_ideal_solar_cell_0.5_μm_thick_by_direct_absorption_percent": 0.1}, "ground_state": {"method": "r²SCAN+rVV10", "program": "dft", "energy_above_hull_meV_per_atom": 54, "magnetic_order": "none"}, "notes_on_the_results": {"notes": ["Every transition is moved up by 0.48 eV, which makes the least direct gap 3.91 eV, as in HSE06. The band gap in HSE06 is 3.30 eV, and without phonons nothing is absorbed between the two.", "The transition across r²SCAN+rVV10's least direct gap, at the zone-boundary point k = (0, 0.5, 0), is allowed: its Kane energy 2|p|²/m is 1.75 eV, as a mean over polarisations (0.15 along a, 5.1 along b and 0.00 along c). Several states lie at each end, and the Kane energy is summed over those at one end.", "Some polarisation reaches 1 per μm at 3.91 eV, and at 4.46 eV all of them do, a spread of 0.56 eV. By axis, it is first reached at 3.98 eV along a, 3.91 eV along b and 4.46 eV along c.", "Up to 11 eV, the mean ε₂, smoothed by 0.1 eV, has a peak of 6.2 at 6.2 eV."]}, "run_times": {"this_property": ["HSE06 single point with band energies (20 atoms, 24 k-points, bands at 3 k-points): 41 s on 32 vCPUs (Intel Xeon).", "r²SCAN+rVV10 single point with independent-particle optics (20 atoms, 36 k-points, 18-point k-mesh for the optics, 186 bands, k·p interpolation between the k-points): 3.5 min on 4 vCPUs (Intel Xeon).", "r²SCAN+rVV10 single point with independent-particle optics (20 atoms, 36 k-points, 1 k-point for the optics, 42 empty bands): 84 s on 4 vCPUs (Intel Xeon).", "Together these used 41 vCPU-minutes."]}}